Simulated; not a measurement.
{"formula": "KAuNpTe3", "space_group": "Cmcm", "property": "Bader charges", "method": {"name": "r²SCAN+rVV10, with Bader's analysis of the density", "program": "our DFT code", "known_error": "In our tests on over 100 crystals, our DFT code's and VASP's mean charges of an element differed by 0.01 e in the median, and by about 0.3 e at most, in perchlorates, where our DFT code's match a calculation with all the electrons."}, "notes": ["Sites are numbered by element in the order of the structure's list, and are given only where an element's atoms differ by 0.05 e or more.", "A Bader charge is not an oxidation state: in a salt it's usually smaller, and in an alloy it also counts how the atoms share the space.", "Our own script averages the atoms' charges, and gives any maximum of the density on a bond between two like atoms of a non-metal or metalloid to those atoms.", "The values leave out spin–orbit coupling.", "The remaining notes are on the crystal's structure and ground state.", "A partly filled 5f shell has several states in r²SCAN, and a calculation can end in one that is up to 0.1 eV per atom above the lowest, with another gap and another ranking of the magnetic orders.", "The ground state's moments on neptunium are the spins alone, without the orbital moments that spin–orbit coupling brings. The real moments on neptunium, and their order, may be quite different, or they may vanish.", "With moments on an open 5f shell, the gap in r²SCAN+rVV10 was typically one to two thirds of HSE06's in our tests, both without spin–orbit coupling, which may narrow them.", "r²SCAN+rVV10 can choose the wrong magnetic order, or give one to a crystal that really has none."], "caution": "The crystal's structure or ground state is in some doubt; see the notes after the results.", "values": {"mean_charges_e": {"K": 0.81, "Au": -0.42, "Np": 1.7, "Te": -0.69}, "charges_of_unlike_sites_e": {"Te1": -0.59, "Te2": -0.75}, "mean_basin_volumes_Å3": {"K": 21.7, "Au": 26.0, "Np": 21.7, "Te": 40.6}}, "structure": {"cell": {"a": 4.379, "b": 15.4, "c": 11.335}, "sites": [["K", "4c", 0, 0.2431, 0.25], ["Au", "4c", 0, 0.5362, 0.25], ["Np", "4a", 0, 0, 0], ["Te", "4c", 0, 0.9242, 0.25], ["Te", "8f", 0, 0.3642, 0.5504]], "relaxed_in": "r²SCAN+rVV10", "starting_structure": "a calculated one from the Open Quantum Materials Database"}, "ground_state": {"method": "r²SCAN+rVV10", "program": "our DFT code", "energy_above_hull_meV_per_atom": 0, "magnetic_order": "antiferromagnetic"}, "notes_on_the_results": {"notes": ["The remaining notes are on the crystal's structure and ground state.", "The ground state's band edges weren't searched for again with spin–orbit coupling, so its gap with that may be too wide."]}, "run_times": {"this_property": ["Our DFT code, r²SCAN+rVV10 single point with Bader charges, with its SCF unconverged (24 atoms, 192 k-points, spin-polarised): 63 min on 16 vCPUs (Intel Xeon).", "Our DFT code, r²SCAN+rVV10 single point with Bader charges (24 atoms, 192 k-points, spin-polarised): 59 min on 32 vCPUs (Intel Xeon).", "Together these used 48 vCPU-hours."]}}